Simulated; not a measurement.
{"formula": "Eu3Au2", "space_group": "R-3", "property": "electric field gradients and quadrupole couplings", "method": {"name": "r²SCAN", "program": "dft", "known_error": "These runs use the DFT code's usual PAW data, as the ground state did."}, "notes": ["The gradients are for atoms at rest. Vzz is the tensor's principal value of largest size. A coupling is the size of eQVzz/h, for the isotope's tabulated quadrupole moment Q (Stone, IAEA, INDC(NDS)-0833, 2021). A site's number counts its element's sites in the structure's order.", "Spin–orbit coupling is left out, which can move the gradients at and beside Eu and Au. In our tests it moved some heavy elements' by next to nothing, and Bi's in Bi₂Se₃ by over half.", "We haven't compared a gradient at Eu with measurement, so the known error doesn't cover it.", "The gradients are those of the magnetic state, whose order, uneven filling of the orbitals or slight distortion can give a site a gradient or an asymmetry that the structure's symmetry forbids. Where it makes a site's atoms differ, the largest is given. An NQR line leaves out the hyperfine field of that order, which would split it.", "The remaining notes are on the crystal's structure and ground state.", "r²SCAN puts Eu's filled 4f levels too high, which narrows the gap of a compound of divalent Eu or closes it, and its volume can be 5% too small.", "r²SCAN can choose the wrong magnetic order in a metal."], "caution": "Some of these results are doubtful; see the notes after them.", "structure": {"cell": {"a": 9.278, "c": 17.944}, "sites": [["Eu", "3a", 0, 0, 0], ["Eu", "6c", 0, 0, 0.1999], ["Eu", "18f", 0.0053, 0.2526, 0.5929], ["Au", "18f", 0.022, 0.6119, 0.5687]], "relaxed_in": "r²SCAN", "starting_structure": "a calculated one from the Materials Project"}, "values": {"sites": {"Eu1": {"Vzz_1e21_V_per_m2": 3.36, "asymmetry": 0.0, "isotope": "151Eu", "quadrupole_coupling_size_MHz": 73.3, "highest_NQR_line_MHz": 22.0}, "Eu2": {"Vzz_1e21_V_per_m2": 2.74, "asymmetry": 0.0, "isotope": "151Eu", "quadrupole_coupling_size_MHz": 59.8, "highest_NQR_line_MHz": 17.9}, "Eu3": {"Vzz_1e21_V_per_m2": 5.53, "asymmetry": 0.9, "isotope": "151Eu", "quadrupole_coupling_size_MHz": 121, "highest_NQR_line_MHz": 32.5}, "Au": {"Vzz_1e21_V_per_m2": -11.4, "asymmetry": 0.73, "Vzz_axis": "at 86° to its shortest bond (to Eu)", "isotope": "197Au", "quadrupole_coupling_size_MHz": 151, "highest_NQR_line_MHz": 82.1}}}, "ground_state": {"method": "r²SCAN", "program": "dft", "energy_above_hull_meV_per_atom": 0, "magnetic_order": "ferromagnetic"}, "notes_on_the_results": {"notes": ["By Löwdin's projections in the DFT code, Au's d orbitals hold 9.63 electrons, and dxy + dx²−y² − (dxz + dyz)/2 − dz² is −0.01, with z along the axis of Vzz. These counts move charge from anions to cations, so they compare only between sites with like neighbours, and to about 0.03 electron. A positive imbalance makes Vzz more positive, but uneven p orbitals, which aren't counted, often outweigh it.", "The gradient at Au is less sure than the known error says. Those of linear gold(I) were 11 to 38% too small, and those of square-planar gold(III) up to 1.9 mm/s off, most of all where the measured one is near zero.", "At Eu1, Eu2 and Eu3, a coarser mesh of k-points may change the gradient by up to a quarter, or by 0.04 × 10²¹ V/m² where it is small.", "Where the asymmetry is near 1, Vzz's sign and axis say little."]}, "run_times": {"this_property": ["r²SCAN single point with electric field gradients (15 atoms, 484 k-points, spin-polarised): 4.7 min on 16 vCPUs (Intel Xeon).", "r²SCAN single point with electric field gradients on a coarser k-mesh as a check (15 atoms, 6×6×6 k-mesh, spin-polarised): 2.5 min on 16 vCPUs (Intel Xeon).", "r²SCAN single point (15 atoms, 6×6×6 k-mesh, spin-polarised): 2.0 min on 16 vCPUs (AMD EPYC).", "Together these used 2.5 vCPU-hours."]}}